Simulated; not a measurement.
{"formula": "PrAlO3", "space_group": "R-3c", "property": "relaxed structure and ground state", "method": {"name": "PBE", "program": "our DFT code", "in_general": "The crystal is relaxed with density functional theory in our DFT code, a plane-wave PAW code, using PBE, a GGA functional, with spin. DFT starts from a learned potential's guess (PET-MAD or PET-OMat) where that lies near the starting structure, and from the starting structure too where the guess goes far. A few collinear magnetic orders are tried wherever a moment survives, and the relaxation keeps the starting symmetry unless such an order lowers it. All this is at 0 K, for perfectly ordered crystals, without zero-point energy, spin–orbit coupling, a Hubbard U or long-range dispersion forces.", "caveats": ["Holding 4f in the core can leave false steps in formation energy against La and Lu, which keep it in the valence. We haven't measured them in PBE. A frozen 4f shell overstates the lanthanides' contraction. In our r²SCAN tests against measured cells, insulators' volumes were typically 2% too large with Pr or Nd and 1 to 2% too small with Dy to Tm, against 0.5% too large with Y, La or Lu.", "Our PAW files hold the 4f electrons of Pr in the core, as those of a trivalent ion, so its 4f moments and levels are left out unless a method treats that shell by name."]}, "notes": ["Pr is calculated as trivalent, with its 4f electrons held in the core, so their moment and levels are left out. Its PAW file is pslibrary's, regenerated by Quantum ESPRESSO 7.5's atomic code with an added f projector that was set by agreement with VASP.", "Holding 4f in the core can leave false steps in formation energy against La and Lu, which keep it in the valence. We haven't measured them in PBE. A frozen 4f shell overstates the lanthanides' contraction. In our r²SCAN tests against measured cells, insulators' volumes were typically 2% too large with Pr or Nd and 1 to 2% too small with Dy to Tm, against 0.5% too large with Y, La or Lu."], "values": {"volume_Å3_per_atom": 11.03, "density_g_per_cm3": 6.5, "formation_energy_eV_per_atom": -3.198, "band_gap_eV": 4.12, "least_direct_gap_eV": 4.15, "magnetic_order_without_4f_moments": "none"}, "structure": {"cell": {"a": 5.403, "c": 13.087}, "sites": [["Pr", "6a", 0, 0, 0.25], ["Al", "6b", 0, 0, 0], ["O", "18e", 0.4529, 0, 0.25]], "relaxed_in": "PBE", "starting_structure": "a calculated one from the Materials Project", "before_relaxation": {"space_group": "R-3c", "cell": {"a": 5.348, "c": 12.972}, "sites": [["Pr", "6a", 0, 0, 0.25], ["Al", "6b", 0, 0, 0], ["O", "18e", 0.4575, 0, 0.25]]}}, "notes_on_the_results": {"notes": ["Relaxed PrAlO₃: space group R-3c, 10 atoms in the primitive cell, 11.03 Å³ per atom, 6.50 g/cm³", "Neighbours: Pr has 12 O (3 at 2.45, 6 at 2.69 and 3 at 2.96 Å) [PrO₁₂ cuboctahedron]. Al has 6 O at 1.92 Å [AlO₆ octahedron]. O has 2 Al at 1.92 Å (165° apart) and 4 Pr (1 at 2.45, 2 at 2.69 and 1 at 2.96 Å). The shortest Pr–Al distance is 3.27 Å, Pr–Pr 3.81 Å and Al–Al 3.81 Å.", "Formation energy: −3.198 eV per atom, from double hcp Pr (space group P6_3/mmc), fcc Al (space group Fm-3m) and O₂ molecules.", "Magnetism: no moments survive from a start with parallel spins. Pr's 4f moment is left out, since its 4f electrons are held in the core.", "Band gap (PBE): 4.12 eV, indirect, from the zone-boundary point k = (0, 0.5, 1) to Γ. The least direct gap is 4.15 eV, at Γ. Here k is in the reciprocal axes of the conventional cell."]}, "run_times": {"this_calculation": ["Our DFT code, PBE single point, 2 runs (10 atoms): 2 s (108 k-points, spin-polarised) and 2 s (7×7×7 k-mesh) on 4 vCPUs (AMD EPYC).", "Our DFT code, PBE relaxation (10 atoms, 108 k-points, 6 steps): 5 s on 4 vCPUs (AMD EPYC).", "Our DFT code, PBE single point with band energies, 2 runs (10 atoms, 108 k-points): 2 s (bands at 66 k-points) and 2 s (bands at 16 k-points) on 4 vCPUs (AMD EPYC).", "Together these used 52 vCPU-seconds."]}}